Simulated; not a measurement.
{"fragment": "CHCHC", "formula": "C3H2", "face": "Co(0001)", "about": "Part of a network of reactions for the thermal atomic layer deposition of Co on itself. The slab was cut from the crystal at rev-vdW-DF2's lattice (a = 2.478, c = 4.003 Å), and is 6.0 Å thick, with its lowest 50% of atoms held. It's a magnet in rev-vdW-DF2, with up to 1.7 μB on an atom, and the learned potentials that proposed its structures take no spin. In rev-vdW-DF2's tests of this slab with Cl, CO and an adatom, a finer k-mesh than the energies' moved an energy of adsorption by up to 0.02 eV (1.2%), a wider cell (where the site was the same) by 0.01 eV (0.7%), and more held layers by 0.02 eV (0.9%), where the percentages are of those energies' mean size. r²SCAN+rVV10 makes the clean slab a stronger magnet than rev-vdW-DF2 does (1.80 μB an atom against 1.67), and can stand apart on it: counted from CH₄ and H₂, it puts a C atom 0.67 eV higher, against at most 0.13 on the pure metals without spin.", "method": "Plane-wave PAW DFT. rev-vdW-DF2 made the structures and vibrations, from starts that learned potentials proposed, and r²SCAN+rVV10, optB88-vdW and RPBE are single points on those structures. optB88-vdW is close kin to rev-vdW-DF2, so their agreement shows little, and RPBE has no dispersion, so it binds large fragments too weakly. A star marks what is adsorbed. Each fragment is alone in its cell on a clean face, where a film that grows is crowded and rough. Energies are electronic, with no zero-point energy unless they say so. The slab is Co64, with its lowest 32 atoms held, in a cell of 0.85 nm² by 22.5 Å, with a dipole correction. Its k-mesh is 2×2 shifted for structures and 3×3 shifted for energies, which are extrapolated from a Gaussian smearing of 0.2 eV. Each energy had a search for lower electronic states. rev-vdW-DF2's also tested for a magnet, and the other methods have spin only where it found one. Free molecules and solids were relaxed in rev-vdW-DF2 too, in cells and meshes of their own, and each method has one cutoff for them and the slab. Atoms count as bonded within 1.22 times the sum of their covalent radii plus 0.1 Å, and hollows of different stacking aren't told apart. Wavenumbers are with the slab held still, so by the reduced mass the stretch of a bond to one of its atoms is too low, by up to about half where that atom is much the lighter.", "search": "The learned potential PET-MAD relaxed 112 starts, which were made by docking it at random sites. It then tried 64 changes to the lowest. Another learned potential relaxed 144 more starts. DFT relaxed 3 of the proposed structures.", "known_errors": ["Against 9 binding energies of H, O and small molecules on Ru, Rh and Ir, derived from measurements, the mean absolute error was 0.33 eV (29% of the mean size) in rev-vdW-DF2, 0.49 (43%) in r²SCAN+rVV10, 0.33 (29%) in optB88-vdW and 0.29 (25%) in RPBE. In rev-vdW-DF2, all of them were too strong. RPBE's error is mostly that of NH₃ and two alkanes, which it binds too weakly or not at all. In rev-vdW-DF2, 7 differences between them of over 0.2 eV (0.61 on average) were 25% off, and 100% had the right sign. So rev-vdW-DF2 missed our pass mark (0.2 eV and 25%, with differences under 50% off and 85% right in sign). Trends between faces are barely tested. No measured case had a halogen, a precursor or a large ligand, or was on Mo or a compound.", "A random 75 early fragments were searched again, about three times as hard and from another seed. In rev-vdW-DF2 that found a state over 0.1 eV lower (3% of a mean formation energy) in 6 of them, by at most 0.8 eV. The larger ones among them had had about 50 to 65 starts on PET-MAD, where later ones have 112."], "first_starts_that_became_something_else_on_PET-MAD": {"CHCCH*": 2}, "formation_energy_eV": {"reaction": "3 CH4(g) → CHCHC* + 5 H2(g)", "rev-vdW-DF2": 3.45, "r²SCAN+rVV10": 4.23, "optB88-vdW": 3.55, "RPBE": 4.72, "range": "1.27 eV, 32% of their mean size (0.78 eV without RPBE)", "signs": "agree"}, "in_rev-vdW-DF2": {"bonded": "C to 3 Co (×2); C to 1 Co", "bonds_to_the_slab_Å": {"C1–Co(s)": [1.85, 1.85, 1.94], "C2–Co(s)": [2.08], "C4–Co(s)": [1.94, 2.06, 2.17]}, "own_bonds_Å": {"C1–C2": 1.42, "C2–H3": 1.1, "C2–C4": 1.44, "C4–H5": 1.11}, "bader_charge_e": -0.89, "bader_charges_e": {"C1": -0.52, "C2": -0.06, "H3": 0.06, "C4": -0.41, "H5": 0.04}, "work_function_eV": {"clean": 5.21, "with_it": 4.79}, "d_band_centre_of_the_bonded_atoms_when_clean_eV": -1.39, "moment_of_the_cell_μB": {"clean": 106.89, "with_it": 103.96}, "largest_move_of_a_slab_atom_Å": 0.1, "wavenumbers_cm-1": "207 269 317 408 439 483 586 697 856 1010 1111 1165 1285 2827 3002", "poses_and_their_eV_above_it_on_the_structures_mesh": [["C to 3 Co (×2); C to 1 Co", 0.0], ["C to 3 Co (×2); C to 1 Co", 0.13], ["C to 3 Co (×2)", 0.3]], "structure_Å": "C1 0.00 0.00 1.18; C2 0.28 1.11 2.02; H3 -0.32 1.35 2.91; C4 1.26 2.03 1.50; H5 1.41 2.94 2.12; Co(s) -1.31 -0.70 0.08; Co(s) 1.24 -0.72 0.01; Co(s) -0.10 1.56 0.03; Co(s) 2.46 1.47 0.08; Co(s) 1.20 3.64 0.04"}, "run_times": ["a search for a fragment's poses with the learned potential PET-MAD (69 atoms): 220 s on 16 vCPUs (AMD EPYC).", "relaxations with a learned potential, and not DFT (69 atoms): 14 s on one shared H100.", "rev-vdW-DF2 relaxation of a slab, 4 runs (64 to 69 atoms): 82 to 193 s each on 16 vCPUs (AMD EPYC, Intel Xeon).", "rev-vdW-DF2 single point on a slab, with a search for lower electronic states, 3 runs (64 to 69 atoms): 138 to 294 s each on 16 vCPUs (AMD EPYC, Intel Xeon).", "r²SCAN+rVV10 single point on a slab, with a search for lower electronic states, 2 runs (64 to 69 atoms): 241 to 298 s each on 16 vCPUs (AMD EPYC).", "optB88-vdW single point on a slab, with a search for lower electronic states, 2 runs (64 to 69 atoms): 150 to 277 s each on 16 vCPUs (AMD EPYC, Intel Xeon).", "RPBE single point on a slab, with a search for lower electronic states, 2 runs (64 to 69 atoms): 124 to 433 s each on 16 vCPUs (AMD EPYC, Intel Xeon).", "rev-vdW-DF2 force constants of an adsorbate by finite differences in the DFT code (69 atoms): 588 s on 16 vCPUs (AMD EPYC)."]}